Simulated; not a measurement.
{"formula": "Ta2PdS5", "space_group": "Cmcm", "property": "electric field gradients and quadrupole couplings", "method": {"name": "r²SCAN+rVV10", "program": "dft", "known_error": "In our tests on 74 crystals, 83 quadrupole couplings of various elements lay typically 10% from the measured ones, and within 25% four times in five, though small ones can be far off."}, "notes": ["The gradients are for atoms at rest. Vzz is the tensor's principal value of largest size. A coupling is the size of eQVzz/h, for the isotope's tabulated quadrupole moment Q (Stone, IAEA, INDC(NDS)-0833, 2021). A site's number counts its element's sites in the structure's order.", "Spin–orbit coupling is left out, which can move the gradients at and beside Ta. In our tests it moved some heavy elements' by next to nothing, and Bi's in Bi₂Se₃ by over half.", "The remaining notes are on the crystal's structure and ground state.", "The ground state's two gaps alone don't show whether spin–orbit coupling has inverted the bands."], "caution": "Some of these results are doubtful; see the notes after them.", "structure": {"cell": {"a": 3.464, "b": 12.511, "c": 15.234}, "sites": [["Pd", "4c", 0, 0.1662, 0.25], ["Ta", "8f", 0, 0.2931, 0.6072], ["S", "4c", 0, 0.8013, 0.25], ["S", "8f", 0, 0.0693, 0.1152], ["S", "8f", 0, 0.3368, 0.0568]], "relaxed_in": "r²SCAN+rVV10", "starting_structure": "a guess, made by putting other elements into another crystal's structure, and relaxing or resizing it with learned potentials"}, "values": {"sites": {"Pd": {"Vzz_1e21_V_per_m2": null}, "Ta": {"Vzz_1e21_V_per_m2": 7.0, "asymmetry": 0.86, "isotope": "181Ta", "quadrupole_coupling_size_MHz": 537, "highest_NQR_line_MHz": 106}, "S1": {"Vzz_1e21_V_per_m2": 3.66, "asymmetry": 0.49, "Vzz_axis": "along a", "isotope": "33S", "quadrupole_coupling_size_MHz": 6.13, "highest_NQR_line_MHz": 3.19}, "S2": {"Vzz_1e21_V_per_m2": 6.32, "asymmetry": 0.41, "Vzz_axis": "at 24° to its shortest bond (to Pd)", "isotope": "33S", "quadrupole_coupling_size_MHz": 10.6, "highest_NQR_line_MHz": 5.45}, "S3": {"Vzz_1e21_V_per_m2": -2.75, "asymmetry": 0.02, "Vzz_axis": "at 66° to its shortest bond (to Ta)", "isotope": "33S", "quadrupole_coupling_size_MHz": 4.62, "highest_NQR_line_MHz": 2.31}}}, "ground_state": {"method": "r²SCAN+rVV10", "program": "dft", "energy_above_hull_meV_per_atom": 60, "magnetic_order": "none"}, "notes_on_the_results": {"notes": ["In 10²¹ V/m², Vzz comes out as +1.76 (asymmetry 0.83) at Pd. That isn't given as a value, since it's what is left of large parts that cancel, on which our codes have disagreed.", "By Löwdin's projections, S1's p orbital along the axis of Vzz holds 1.44 electrons, and the two across it 1.52 each on average; S2's p orbital along the axis of Vzz holds 1.43 electrons, and the two across it 1.52 each on average; S3's p orbital along the axis of Vzz holds 1.57 electrons, and the two across it 1.49 each on average. These counts move charge from anions to cations, so they compare only between sites with like neighbours, and to about 0.03 electron. In our tests an imbalance of under 0.2 electron followed the gradient poorly.", "At Ta, a coarser mesh of k-points may change the gradient by up to a quarter, or by 0.04 × 10²¹ V/m² where it is small.", "Where the asymmetry is near 1, Vzz's sign and axis say little.", "The remaining notes are on the crystal's structure and ground state.", "Another structure of this formula, one built by analogy with a form of Nb₂PdS₅, in space group C2/m, lies 57 meV per atom below the crystal.", "The ground state's bands, in r²SCAN+rVV10, touch or overlap only slightly, and that functional can close a real gap."]}, "run_times": {"this_property": ["r²SCAN+rVV10 single point with electric field gradients, 2 runs (16 atoms): 14 s (324 k-points) and 21 s (648 k-points) on 16 vCPUs (AMD EPYC).", "r²SCAN+rVV10 single point (16 atoms, 324 k-points): 21 s on 16 vCPUs (AMD EPYC).", "Together these used 15 vCPU-minutes."]}}